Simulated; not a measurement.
{"step": "Ta(HBr)(NH2)Br4* → Ta(NH2)Br4* + HBr*", "face": "ε-TaN(10-11)", "about": "Part of a network of reactions for the thermal atomic layer deposition of TaN on itself. The slab was cut from the crystal at rev-vdW-DF2's lattice (a = 5.210, c = 2.913 Å), and is 9.2 Å thick, with its lowest 58% of atoms held and N outermost. In rev-vdW-DF2 it had the lowest surface energy of 12 endings with the film's own formula, of 4 low-index faces that aren't polar, each in its smallest cell. In rev-vdW-DF2's tests of this slab with Cl, CO and an adatom, a finer k-mesh than the energies' moved an energy of adsorption by up to 0.02 eV (0.7%), a wider cell (where the site was the same) by 0.006 eV (0.3%), and more held layers by 0.03 eV (1.1%), where the percentages are of those energies' mean size. Vibrations are taken on a rigid slab, so by the reduced mass the stretch of a bond to one of its N, other than H's, can be a quarter or more too low. The film is taken to be this form of the crystal, though it may grow in another, or be amorphous.", "method": "Plane-wave PAW DFT in our DFT code. rev-vdW-DF2 made the structures and vibrations, from starts that learned potentials proposed, and r²SCAN+rVV10, optB88-vdW and RPBE are single points on those structures. optB88-vdW is close kin to rev-vdW-DF2, so their agreement shows little, and RPBE has no dispersion, so it binds large fragments too weakly. A star marks what is adsorbed. Each fragment is alone in its cell on a clean face, where a film that grows is crowded and rough. Energies are electronic, with no zero-point energy unless they say so. The slab is Ta48N48, with its lowest 56 atoms held, in a cell of 1.12 nm² by 32.5 Å, with a dipole correction. Its k-mesh is 2×2 shifted for structures and 3×3 shifted for energies, which are extrapolated from a Gaussian smearing of 0.2 eV. Each energy had a search for lower electronic states. rev-vdW-DF2's also tested for a magnet, and the other methods have spin only where it found one. Wavenumbers are with the slab held still, so by the reduced mass the stretch of a bond to one of its atoms is too low, by up to about half where that atom is much the lighter. Reactants and products are each at their lowest found, and apart, from runs that aren't among those timed here. Atoms count as bonded within 1.22 times the sum of their covalent radii plus 0.1 Å, and hollows of different stacking aren't told apart.", "search": "The learned potential PET-MAD began 18 scans and 40 guesses with the bonds half made, and refined the lowest, which it also tried at 24 other places. Another learned potential climbed from 32 copies of the lowest tops. DFT tried 1 of the lowest paths, and a lower one may exist. Moves between sites and conformers are taken to be faster than the step. One calculator jumped between all these structures, which is the likely cause of any warning on its trajectory's energy.", "known_errors": ["Against 15 barriers of small molecules on Ru, Rh, Ir and NiAl, derived from measurements (three are those of functionals that match molecular beams, one of them RPBE), the mean absolute error was 0.41 eV (46% of the mean size) in rev-vdW-DF2, 0.50 (55%) in r²SCAN+rVV10, 0.35 (39%) in optB88-vdW and 0.16 (18%) in RPBE. On average rev-vdW-DF2 put the 7 from the gas 0.56 eV (77%) too low, the 5 splittings on the surface 0.29 eV (31%) too low and the 3 recombinations 0.28 eV (22%) too high. In rev-vdW-DF2, 29 differences between them of over 0.2 eV (0.87 on average) were 58% off, and 86% had the right sign. So rev-vdW-DF2 missed our pass mark (0.2 eV and 25%, with differences under 50% off and 85% right in sign). RPBE met it. Trends between faces are barely tested. No measured case had a halogen, a precursor or a large ligand, or was on Mo or a silicide.", "In all 26 whole reactions that were checked against tabulated enthalpies (of metal halides, carbonyls and RuO₄), all four methods put the way from the gaseous precursor to the film too far uphill, by a mean 1.6 to 1.9 eV a molecule (47% to 57% of the mean size). Their spread doesn't show this error, and how it's shared among the steps is unknown.", "A random 162 steps were searched again on PET-MAD alone, about three times as hard and from another seed. In rev-vdW-DF2 its top was over 0.1 eV lower (about 14% of a typical barrier) in 24, and that much higher in 11. Only 10 of the lower ones were converged saddles that lead to the products, and those were at most 0.5 eV lower.", "As a test of the program alone, VASP made r²SCAN+rVV10 single points on the same structures for 1099 steps of smaller fragments without spin. Its barriers differed from our DFT code's by a mean 0.004 eV (0.6% of their mean size), and by at most 0.03."], "outcome": "On the lowest proposed path DFT couldn't converge this step's saddle, so the barrier is only an estimate, which may be too high or too low. The top is no stationary point: DFT relaxed it with its reacting coordinates held where PET-MAD's path was highest, and with springs on any other bond within the adsorbate that was about to part. ", "in_rev-vdW-DF2": {"apart": {"Ta(HBr)(NH2)Br4*": "Ta to 4 Ta; Br to 1 Ta (×3); N to 2 Ta", "HBr*": "Br to 1 Ta"}, "at_the_top": {"bonds_to_the_slab_Å": {"Ta1–Ta(s)": [3.06, 3.35, 3.56, 3.6], "Br5–Ta(s)": [2.59], "Br6–Ta(s)": [3.02], "Br7–Ta(s)": [2.77], "N8–Ta(s)": [2.26, 2.35]}, "own_bonds_Å": {"Ta1–Br2": 3.22, "Br2–H3": 1.44, "Ta1–Br4": 2.62, "Ta1–Br5": 2.71, "Ta1–Br6": 2.54, "Ta1–Br7": 2.7, "Ta1–N8": 2.16}, "bader_charge_e": -1.15, "bader_charges_e": {"Ta1": 1.53, "Br2": -0.09, "Br4": -0.54, "Br5": -0.54, "Br6": -0.52, "Br7": -0.54, "N8": -1.39}, "work_function_eV": {"clean": 4.28, "with_it": 4.42}, "d_band_centre_of_the_bonded_atoms_when_clean_eV": 0.9, "largest_move_of_a_slab_atom_Å": 0.2, "wavenumbers_cm-1": "26i 22 26 36 38 61 79 81 89 97 102 115 123 131 156 165 181 201 248 352 378 404 436 538 712 912 1487 2440 3097 3170", "structure_Å": "Ta1 0.00 0.00 1.83; Br2 -0.56 0.03 5.00; H3 -1.99 0.13 5.16; Br4 2.17 -0.22 3.28; Br5 0.06 -2.70 2.08; Br6 -2.47 -0.53 2.10; Br7 -0.52 2.62 2.18; N8 1.52 1.10 0.78; H9 1.81 1.97 1.27; H10 2.42 0.57 0.91; Ta(s) 1.77 0.16 -1.25; Ta(s) -1.67 0.14 -0.72; Ta(s) 0.50 -2.39 -0.46; Ta(s) 0.39 2.77 -0.43"}}, "notes": ["Ta(NH2)Br4* has no energy, as it relaxed to Ta(NH2)Br2* + 2 Br*.", "Past the top further bonds part, to give Ta(NH2)Br3* + HBr* + Br*, so the path doesn't end at the equation's products, and any backward rate follows only from detailed balance.", "In RPBE the top lies below the reactants or the products, so the barrier is only the rise to the higher of those."], "run_times": ["a search for a fragment's poses with the learned potential PET-MAD (106 atoms): 1,479 s on 16 vCPUs (Intel Xeon).", "a search for a step's saddles with the learned potential PET-MAD (106 atoms): 1,600 s on 16 vCPUs (Intel Xeon).", "rev-vdW-DF2 search for a saddle and its ends in our DFT code, with the learned potential PET-MAD choosing the steps (106 atoms): 6,267 s on 16 vCPUs (Intel Xeon).", "rev-vdW-DF2 relaxation of a slab in our DFT code (96 atoms): 72 s on 16 vCPUs (AMD EPYC).", "rev-vdW-DF2 single point on a slab in our DFT code, with a search for lower electronic states, 3 runs (96 to 106 atoms): 47 to 1,727 s each on 16 vCPUs (AMD EPYC, Intel Xeon).", "r²SCAN+rVV10 single point on a slab in our DFT code, with a search for lower electronic states, 2 runs (96 to 106 atoms): 313 to 712 s each on 16 vCPUs (AMD EPYC, Intel Xeon).", "optB88-vdW single point on a slab in our DFT code, with a search for lower electronic states, 2 runs (96 to 106 atoms): 136 to 292 s each on 16 vCPUs (AMD EPYC).", "RPBE single point on a slab in our DFT code, with a search for lower electronic states, 2 runs (96 to 106 atoms): 107 to 124 s each on 16 vCPUs (AMD EPYC).", "searches for saddles and their ends with a learned potential, and not DFT (106 atoms): 44 s on one shared H100.", "rev-vdW-DF2 force constants of an adsorbate by finite differences in our DFT code, 2 runs (106 atoms): 1,246 to 2,840 s each on 16 vCPUs (AMD EPYC, Intel Xeon)."]}